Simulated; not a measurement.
{"formula": "Fr4Br3Cl", "space_group": "Pm-3m", "property": "spin–orbit splittings at the band edges", "method": {"name": "r²SCAN with spin–orbit coupling", "program": "dft", "known_error": "In our tests on 11 semiconductors with no atom heavier than tellurium, r²SCAN's split-off energies were typically 5% under the measured ones (in Carrier and Wei, arXiv:cond-mat/0403409), while its gaps are usually too narrow, and its spin splittings have had only one test against measurement (Sakano et al., arXiv:1205.3005)."}, "notes": ["The bands, and so the gap, were made self-consistent with spin–orbit coupling, with no atom moved.", "The crystal has an inversion, which with time reversal keeps every level twofold, so no band's spins are split.", "The remaining notes are on the crystal's structure and ground state.", "Nearly all the compounds of Fr from which the hull is built are copies of like elements' compounds, so a missing competing phase is likelier than usual.", "The gap of a halide in r²SCAN+rVV10 is typically 25 to 35% too narrow, by our tests.", "With spin–orbit coupling a gap in r²SCAN+rVV10 is usually too narrow, so it needn't be nearer the real one than the gap without."], "caution": "Some of these results are doubtful; see the notes after them.", "structure": {"cell": {"a": 7.303}, "sites": [["Fr", "1a", 0, 0, 0], ["Fr", "3c", 0, 0.5, 0.5], ["Br", "3d", 0.5, 0, 0], ["Cl", "1b", 0.5, 0.5, 0.5]], "relaxed_in": "r²SCAN+rVV10", "starting_structure": "a guess, made by putting other elements into another crystal's structure, with its cell estimated from like compounds, by learned potentials and a fit to DFT's volumes"}, "values": {"r²SCAN_gap_without_the_coupling_eV": 4.51, "r²SCAN_gap_with_the_coupling_eV": 4.26, "valence_top_at": "Γ", "conduction_bottom_at": "Γ", "valence_spin_splitting_meV": 0, "valence_spin_splitting_coefficient_α_eV_Å": 0, "conduction_spin_splitting_meV": 0, "conduction_spin_splitting_coefficient_α_eV_Å": 0}, "ground_state": {"method": "r²SCAN+rVV10", "program": "dft", "energy_above_hull_meV_per_atom": 59, "magnetic_order": "none"}, "notes_on_the_results": {"notes": ["Without the coupling, the valence edge at Γ is a threefold level. With it, the second pair of levels there lies 54 meV lower than the first, and the third 54 meV lower. The closest fit to one threefold level has a split-off energy of 54 meV, with the reverse of the coupling's sign in p orbitals. That doesn't count as a value, since without the coupling another level lies only 35 meV beyond it, and may be among those pairs.", "Without the coupling, the conduction edge isn't a threefold level that lies clear of the other bands, so it gets no split-off energy."]}, "run_times": {"this_property": ["r²SCAN single point, 2 runs (8 atoms): 5 s (32 k-points) and 7 s (5×5×5 k-mesh) on 4 vCPUs (AMD EPYC).", "r²SCAN single point with band energies, 2 runs (8 atoms, 32 k-points): 6 s (bands at 2 k-points) and 8 s (bands at 14 k-points) on 4 vCPUs (AMD EPYC).", "r²SCAN+SOC single point with band energies (8 atoms, 32 k-points, with a search for the band edges over many further k-points): 39 s on 16 vCPUs (AMD EPYC).", "Together these used 12 vCPU-minutes."]}}